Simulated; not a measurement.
{"formula": "SrZnCo2F8", "space_group": "P2/m", "property": "Bader charges", "method": {"name": "r²SCAN+U (U = 2.3 eV on Co), with Bader's analysis of the density", "program": "our DFT code", "known_error": "In our tests on over 100 crystals, our DFT code's and VASP's mean charges of an element differed by 0.01 e in the median, and by about 0.3 e at most, in perchlorates, where our DFT code's match a calculation with all the electrons."}, "notes": ["A Bader charge is not an oxidation state: in a salt it's usually smaller, and in an alloy it also counts how the atoms share the space.", "Our own script averages the atoms' charges, and gives any maximum of the density on a bond between two like atoms of a non-metal or metalloid to those atoms.", "The remaining notes are on the crystal's structure and ground state.", "In our tests on five chlorides and bromides, the gap in r²SCAN with a U was up to 1.5 eV too narrow. We have tested no fluoride, whose gap may be several eV too narrow.", "r²SCAN+U can choose the wrong magnetic order, or give one to a crystal that really has none."], "structure": {"cell": {"a": 4.836, "b": 6.668, "c": 4.927, "beta": 91.71}, "sites": [["Sr", "1a", 0, 0, 0], ["Zn", "1b", 0, 0.5, 0], ["Co", "2l", 0.5, 0.2643, 0.5], ["F", "2m", 0.3679, 0, 0.7004], ["F", "2n", 0.3194, 0.5, 0.7124], ["F", "4o", 0.1858, 0.2845, 0.2267]], "relaxed_in": "r²SCAN+U (U = 2.3 eV on Co)", "starting_structure": "a calculated one from the Alexandria database"}, "values": {"mean_charges_e": {"Sr": 1.72, "Zn": 1.53, "Co": 1.55, "F": -0.79}, "mean_basin_volumes_Å3": {"Sr": 16.3, "Zn": 8.7, "Co": 9.9, "F": 14.3}}, "ground_state": {"method": "r²SCAN+U", "program": "our DFT code", "energy_above_hull_meV_per_atom": 75, "magnetic_order": "antiferromagnetic"}, "run_times": {"this_property": ["Our DFT code, r²SCAN+U single point with Bader charges (24 atoms, 120 k-points, spin-polarised): 32 s on 16 vCPUs (AMD EPYC)."]}}